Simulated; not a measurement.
{"formula": "Nb3Sb2Te5", "space_group": "I-43m", "property": "elastic stiffness", "method": {"name": "r²SCAN, from the stresses under strains of about 1% with the atoms relaxed, at 0 K", "program": "dft", "known_error": "In our tests of r²SCAN on semiconductors and insulators without moments, the bulk modulus was typically 6% from the measured one (167 crystals), and the shear modulus 4%, mostly too high (57)."}, "notes": ["The constants are the independent ones, in Voigt's notation.", "The first three moduli are a polycrystal's, as Hill's means of Reuss's and Voigt's bounds, and they give the sound speeds and the Debye temperature. The hydrostatic bulk modulus is a single crystal's, in the limit of zero pressure. The minimum conductivity is Cahill's estimate of what vibrations alone would carry in the same solid fully disordered, at high temperature, and isn't the crystal's.", "An elastically stable crystal can still have unstable vibrations.", "The values leave out spin–orbit coupling."], "caution": "The crystal's structure or ground state is in some doubt; see the notes after the results.", "values": {"bulk_modulus_GPa": 98.3, "shear_modulus_GPa": 70.1, "young_modulus_GPa": 170, "poisson_ratio": 0.21, "elastically_stable": true, "elastic_constants_GPa": {"C11": 178, "C12": 58.7, "C44": 78.3}, "density_g_per_cm3": 7.96, "hydrostatic_bulk_modulus_GPa": 98.3, "bulk_modulus_bounds_GPa": [98.3, 98.3], "shear_modulus_bounds_GPa": [69.4, 70.7], "universal_anisotropy_index": 0.09, "bulk_over_shear_modulus": 1.4, "young_moduli_along_x_y_z_GPa": [148, 148, 148], "linear_compressibilities_along_x_y_z_per_TPa": [3.39, 3.39, 3.39], "longitudinal_sound_speed_km_per_s": 4.91, "transverse_sound_speed_km_per_s": 2.97, "mean_sound_speed_km_per_s": 3.28, "debye_temperature_K": 338, "minimum_lattice_thermal_conductivity_W_per_m_K": 0.72}, "structure": {"cell": {"a": 9.892}, "sites": [["Nb", "12e", 0.3429, 0, 0], ["Sb", "8c", 0.1659, 0.1659, 0.1659], ["Te", "8c", 0.3368, 0.3368, 0.3368], ["Te", "12d", 0.25, 0.5, 0]], "relaxed_in": "r²SCAN", "starting_structure": "a calculated one from the Materials Project"}, "ground_state": {"method": "r²SCAN", "program": "dft", "energy_above_hull_meV_per_atom": 6, "magnetic_order": "none"}, "notes_on_the_results": {"notes": ["The remaining notes are on the crystal's structure and ground state.", "Without spin–orbit coupling, a narrow gap in r²SCAN of a compound of Sb, Te, Hg or Tl can be too wide as well as too narrow."]}, "run_times": {"this_property": ["r²SCAN relaxation in a fixed cell for the elastic constants, 2 runs (20 atoms, 4×4×4 k-mesh): 33 s (4 steps) and 35 s (5 steps) on 16 vCPUs (AMD EPYC)."]}}